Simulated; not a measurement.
{"step": "N2O* → N2* + O*", "covered_by": "(EtCp)*, 3 in the cell, or 1.9 a nm²", "abbreviations": {"EtCp": "ethylcyclopentadienyl, C7H9"}, "face": "Ir(111)", "about": "Part of a network of reactions for the thermal atomic layer deposition of Ir on itself. The slab was cut from the crystal at rev-vdW-DF2's lattice (a = 3.859 Å), and is 11.1 Å thick, with its lowest 67% of atoms held. In rev-vdW-DF2's tests of this slab with Cl, CO and an adatom, a finer k-mesh than the energies' moved an energy of adsorption by up to 0.02 eV (1.0%), a wider cell (where the site was the same) by 0.05 eV (2.3%), and more held layers by 0.06 eV (2.9%), where the percentages are of those energies' mean size.", "method": "Plane-wave PAW DFT in our DFT code. rev-vdW-DF2 made the structures and vibrations, from starts that learned potentials proposed, and r²SCAN+rVV10, optB88-vdW and RPBE are single points on those structures. optB88-vdW is close kin to rev-vdW-DF2, so their agreement shows little. RPBE has no dispersion, so it binds large fragments too weakly, to the slab and to each other. A star marks what is adsorbed. Energies are electronic, with no zero-point energy unless they say so. PET-MAD ran with D3 dispersion. The slab is Ir150, with its lowest 100 atoms held, in a cell of 1.61 nm² by 30 Å, with a dipole correction. Its k-mesh is 2×2 shifted for structures and 3×3 shifted for energies, which are extrapolated from a Gaussian smearing of 0.2 eV. Each energy had a search for lower electronic states. rev-vdW-DF2's also tested for a magnet, and the other methods have spin only where it found one. In a bond or a structure the slab's atoms are marked (s) and the layer's (l), and z is from the slab's highest atom under the layer alone. Atoms count as bonded within 1.22 times the sum of their covalent radii plus 0.1 Å, and hollows of different stacking aren't told apart. Wavenumbers are with the slab held still, so by the reduced mass the stretch of a bond to one of its atoms is too low, by up to about half where that atom is much the lighter. The layer is held still too, so the stretch of a heavy atom's bond to one of its light atoms can be several times too low. The layer's copies are spectators, and whatever the equation names is added to them. Every structure has that same count, which stay whole on the slab but are arranged anew, and its energy is taken against the layer alone, as its own search arranged it, which needn't be the lowest way. What is added can squeeze the spectators into the rest of a small cell, which can cost more than on a wide face at this coverage. Only a metal atom that is added, bare or in a complex, may bond to spectators, and not if one of its ligands is their like. Any other bond to one counts as another species, and so as another step. Whether such a layer would form, or last at a process's temperature, isn't tested here. Each reactant and product is at its lowest found, in a cell of its own with the whole layer. But N2O* was sought by landing the free molecule, so a lower form may lie behind a barrier. A path may pass through such a form, and the values still count from the given one.", "the_layer_alone_in_rev-vdW-DF2": {"copies_by_their_bonds": {"C to 1 Ir (×5)": 3}}, "search": "The learned potential PET-MAD began 18 scans and 40 guesses with the bonds half made, tried tops in 64 further arrangements of the spectators, and refined the lowest. DFT tried 4 of its lowest paths, and a lower one may exist. Moves between sites, of the spectators too, are taken to be faster than the step.", "known_errors": ["Against 15 barriers of small molecules on Ru, Rh, Ir and NiAl, derived from measurements (three are those of functionals that match molecular beams, one of them RPBE), the mean absolute error was 0.41 eV (46% of the mean size) in rev-vdW-DF2, 0.50 (55%) in r²SCAN+rVV10, 0.35 (39%) in optB88-vdW and 0.16 (18%) in RPBE. On average rev-vdW-DF2 put the 7 from the gas 0.56 eV (77%) too low, the 5 splittings on the surface 0.29 eV (31%) too low and the 3 recombinations 0.28 eV (22%) too high. In rev-vdW-DF2, 29 differences between them of over 0.2 eV (0.87 on average) were 58% off, and 86% had the right sign. So rev-vdW-DF2 missed our pass mark (0.2 eV and 25%, with differences under 50% off and 85% right in sign). RPBE met it. Trends between faces are barely tested. No measured case had a halogen, a precursor or a large ligand, or was on Mo or a silicide.", "That check is of clean faces. Among spectators only two values were checked, water's binding among O on Ru and CO's barrier to burning among O on Rh (with 0.44 of a layer, against the measured 0.5), and the mean absolute error was 0.18 eV (20% of the mean size) in rev-vdW-DF2, 0.33 (37%) in r²SCAN+rVV10, 0.18 (21%) in optB88-vdW and 0.27 (30%) in RPBE. These are too few for a pass.", "A lower arrangement may exist. A fragment that is no step's reactant has seldom had such a start.", "Of 161 random states and tops on covered faces, a search twice as long from another seed found one lower by over 0.1 eV for 29 (18%), by 1.12 eV at most, and only a higher one for 25. It found one for 1 of the 2 that had none.", "In 14 random cases with no spin in the narrower cells, VASP's r²SCAN+rVV10 gave the saddles' heights over their two ends within 0.008 eV of this program's on average (1.0% of their mean size), and 0.04 eV at worst."], "outcome": "In DFT a rough band between a minimum of the reactants and one of the products showed no saddle above both, so the top is the highest minimum on it.", "top_above_the_reactants_eV": {"covered": {"rev-vdW-DF2": 0.0, "r²SCAN+rVV10": 0.0, "optB88-vdW": 0.0, "RPBE": 0.15, "range": "0.15 eV, of values near zero (0.00 eV without RPBE)"}, "clean": {"rev-vdW-DF2": 0.03, "r²SCAN+rVV10": 0.05, "optB88-vdW": 0.02, "RPBE": 0.04}}, "top_above_the_free_molecule_eV": {"covered": {"rev-vdW-DF2": -0.85, "r²SCAN+rVV10": -1.05, "optB88-vdW": -0.9, "RPBE": 0.33, "range": "1.38 eV, 176% of their mean size (0.20 eV without RPBE)", "signs": "differ, but only by RPBE's"}, "clean": {"rev-vdW-DF2": -0.53, "r²SCAN+rVV10": -0.7, "optB88-vdW": -0.57, "RPBE": 0.29}}, "top_above_the_products_eV": {"covered": {"rev-vdW-DF2": 1.95, "r²SCAN+rVV10": 2.11, "optB88-vdW": 1.99, "RPBE": 1.9, "range": "0.21 eV, 11% of their mean size (0.16 eV without RPBE)"}, "clean": {"rev-vdW-DF2": 2.36, "r²SCAN+rVV10": 2.55, "optB88-vdW": 2.38, "RPBE": 2.38}}, "reaction_energy_eV": {"covered": {"rev-vdW-DF2": -1.94, "r²SCAN+rVV10": -2.11, "optB88-vdW": -1.99, "RPBE": -1.75, "range": "0.36 eV, 18% of their mean size (0.17 eV without RPBE)", "signs": "agree"}, "clean": {"rev-vdW-DF2": -2.32, "r²SCAN+rVV10": -2.5, "optB88-vdW": -2.36, "RPBE": -2.34}}, "rise_of_the_top_from_the_clean_face_eV": {"rev-vdW-DF2": -0.32, "r²SCAN+rVV10": -0.35, "optB88-vdW": -0.33, "RPBE": 0.04, "range": "0.39 eV, 150% of their mean size (0.03 eV without RPBE)", "signs": "differ, but only by RPBE's"}, "entrance": "PET-MAD pressed the molecule through the layer onto the slab and lifted it off in several ways, and DFT relaxed only the highest point of the lowest one or two, with the height of its centre held and springs that keep its bonds from stretching far, which can raise it. A point whose layer then moved by over 0.8 Å is passed over, so the easiest way in may be lower. It lay 5.7 Å from the slab, and at -0.09 eV against the free molecule in rev-vdW-DF2. So no clear barrier over the gas was seen, but the potential may hide one further in.", "rates": {"about": "By transition-state theory, at kT/h over the highest in free energy of the top and the two sides, with no tunnelling, diffusion or count of equivalent paths. Where two fragments meet, a constant is per site, and is to be multiplied by both coverages. The adsorbate's atoms vibrate harmonically on a rigid slab, with imaginary modes and those under 50 cm⁻¹ raised to that, which understates the entropy of what is loosely bound. They leave out the layer's own vibrations and the entropy of its arrangements.", "°C": [200, 300, 400], "forward": {"rev-vdW-DF2_zero_point_change_to_the_top_eV": 0.0, "rev-vdW-DF2_prefactor_over_the_top_at_300_°C_per_s": "1.2e+13", "log10_rate_constant_per_s": {"rev-vdW-DF2": [12.9, 13.0, 13.1], "r²SCAN+rVV10": [13.0, 13.1, 13.1], "optB88-vdW": [13.0, 13.1, 13.1], "RPBE": [11.4, 11.8, 12.0], "range": [1.6, 1.3, 1.1], "range_without_RPBE": [0.1, 0.1, 0.0]}}, "backward": {"rev-vdW-DF2_zero_point_change_to_the_top_eV": -0.01, "rev-vdW-DF2_prefactor_over_the_top_at_300_°C_per_s": "6.6e+12", "log10_rate_constant_per_s": {"rev-vdW-DF2": [-7.9, -4.2, -1.6], "r²SCAN+rVV10": [-9.7, -5.7, -2.9], "optB88-vdW": [-8.3, -4.6, -1.9], "RPBE": [-7.4, -3.8, -1.3], "range": [2.3, 1.9, 1.6], "range_without_RPBE": [1.8, 1.5, 1.3]}}, "from_the_gas": {"about": "Of an ideal gas that is trapped at every collision, and then either leaves or takes this step, on 15 sites a nm². It assumes a free way to where the path begins, which may be a ready hole in the layer, so the real chance may be orders of magnitude lower.", "collisions_per_site_and_s_at_10_Pa": [12000.0, 11000.0, 10000.0], "log10_chance_per_collision_if_the_way_in_is_free": {"rev-vdW-DF2": [0.0, 0.0, 0.0], "r²SCAN+rVV10": [0.0, 0.0, 0.0], "optB88-vdW": [0.0, 0.0, 0.0], "RPBE": [-7.2, -6.4, -5.9], "range": [7.2, 6.4, 5.9], "range_without_RPBE": [0.0, 0.0, 0.0]}}}, "in_rev-vdW-DF2": {"apart": {"N2O*": "N to 1 Ir; O to 1 Ir", "N2*": "N to 1 Ir", "O*": "O to 3 Ir"}, "along_the_path": {"before": {"eV_against_the_top_on_the_structures_mesh": 0.0, "parting_N2–O3_Å": 1.38, "bonded": "N to 1 Ir; O to 1 Ir"}, "top": {"eV_against_the_top_on_the_structures_mesh": 0.0, "parting_N2–O3_Å": 1.38, "bonded": "N to 1 Ir; O to 1 Ir"}, "after": {"eV_against_the_top_on_the_structures_mesh": -1.86, "parting_N2–O3_Å": 3.37, "bonded": "N to 1 Ir; O to 3 Ir"}}, "at_the_top": {"bonds_to_the_slab_Å": {"N1–Ir(s)": [2.01], "O3–Ir(s)": [2.06]}, "own_bonds_Å": {"N1–N2": 1.22, "N2–O3": 1.38}, "bader_charge_e": -0.82, "bader_charges_e": {"N1": -0.34, "N2": 0.1, "O3": -0.58}, "work_function_eV": {"the_layer_alone": 3.85, "with_it": 4.21}, "wavenumbers_cm-1": "113 156 186 344 416 427 609 725 1502", "to_the_nearest_spectators_Å": ["N1–H(l) 2.15", "O3–H(l) 2.45", "N1–H(l) 3.25"], "structure_Å": "N1 0.00 0.00 1.84; N2 0.48 -0.92 2.47; O3 1.03 -2.03 1.87; Ir(s) -0.18 0.26 -0.15; Ir(s) 1.15 -2.10 -0.18; H(l) -1.55 1.40 2.38; H(l) 3.11 -0.82 2.30; H(l) 1.44 2.90 2.19"}}, "notes": ["Some of the clean face's values are from a cell of another width.", "In RPBE the reactant lies above the free molecule at this structure, so barriers and rates from that state mean little there."], "notes_on_the_results": {"doubts": ["Another path has a saddle in rev-vdW-DF2, at +0.03 eV from this top."]}, "run_times": ["a search for a fragment's layers with the learned potential PET-MAD (262 atoms): 4,219 s on 16 vCPUs (AMD EPYC).", "anneals by molecular dynamics, and relaxations with a learned potential, and not DFT (198 atoms): 129 s on one shared H100.", "relaxations with a learned potential, and not DFT (198 atoms): 2 s on one shared H100.", "rev-vdW-DF2 relaxation of a slab in our DFT code, 5 runs (198 atoms): 274 to 540 s each on 16 vCPUs (AMD EPYC, Intel Xeon).", "a run of our DFT code that needed more memory, 2 runs (198 atoms): 354 to 375 s each on 16 vCPUs (AMD EPYC).", "rev-vdW-DF2 single point on a slab in our DFT code, with a search for lower electronic states, 3 runs (198 to 201 atoms): 757 to 1,034 s each on 32 vCPUs (AMD EPYC, Intel Xeon).", "a search for a fragment's poses with the learned potential PET-MAD (153 atoms): 1,184 s on 16 vCPUs (AMD EPYC).", "a search for a step's saddles with the learned potential PET-MAD, 2 runs (153 to 201 atoms): 1,246 to 2,769 s each on 16 vCPUs (AMD EPYC, Intel Xeon).", "a search for a fragment's poses among spectators with the learned potential PET-MAD (201 atoms): 2,062 s on 16 vCPUs (Intel Xeon).", "rev-vdW-DF2 search for a saddle and its ends in our DFT code, with the learned potential PET-MAD choosing the steps (201 atoms): 10,688 s on 16 vCPUs (Intel Xeon).", "r²SCAN+rVV10 single point on a slab in our DFT code, with a search for lower electronic states (198 atoms): 1,107 s on 16 vCPUs (AMD EPYC).", "optB88-vdW single point on a slab in our DFT code, with a search for lower electronic states (198 atoms): 340 s on 16 vCPUs (AMD EPYC).", "RPBE single point on a slab in our DFT code, with a search for lower electronic states (198 atoms): 311 s on 16 vCPUs (AMD EPYC).", "rev-vdW-DF2 single point on a slab in our DFT code, with a search for lower electronic states (198 atoms): 130 s on 16 vCPUs (AMD EPYC).", "r²SCAN+rVV10 single point on a slab in our DFT code, with a search for lower electronic states (201 atoms): 386 s on 32 vCPUs (AMD EPYC).", "optB88-vdW single point on a slab in our DFT code, with a search for lower electronic states (201 atoms): 169 s on 32 vCPUs (Intel Xeon).", "RPBE single point on a slab in our DFT code, with a search for lower electronic states (201 atoms): 126 s on 32 vCPUs (AMD EPYC).", "rev-vdW-DF2 force constants of an adsorbate by finite differences in our DFT code (201 atoms): 1,055 s on 16 vCPUs (AMD EPYC)."]}